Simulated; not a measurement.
{"formula": "Ta2O3(SeO3)2", "space_group": "P2_1/c", "property": "electric field gradients and quadrupole couplings", "method": {"name": "r²SCAN", "program": "dft", "known_error": "In our tests on 74 crystals, 83 quadrupole couplings of various elements lay typically 10% from the measured ones, and within 25% four times in five, though small ones can be far off."}, "notes": ["The gradients are for atoms at rest. Vzz is the tensor's principal value of largest size. A coupling is the size of eQVzz/h, for the isotope's tabulated quadrupole moment Q (Stone, IAEA, INDC(NDS)-0833, 2021). A site's number counts its element's sites in the structure's order.", "Spin–orbit coupling is left out, which can move the gradients at and beside Ta. In our tests it moved some heavy elements' by next to nothing, and Bi's in Bi₂Se₃ by over half.", "The remaining notes are on the crystal's structure and ground state.", "In a wide-gap oxide of Ti, V, Nb, Ta, Mo or W, the gap in r²SCAN is typically 0 to 15% below the measured edge of absorption, by our tests."], "caution": "Some of these results are doubtful; see the notes after them.", "structure": {"cell": {"a": 7.194, "b": 7.455, "c": 14.436, "beta": 103.2}, "sites": [["Ta", "4e", 0.0529, 0.2032, 0.9317], ["Ta", "4e", 0.3712, 0.0035, 0.6011], ["Se", "4e", 0.1443, 0.6169, 0.8114], ["Se", "4e", 0.443, 0.0674, 0.8367], ["O", "2a", 0, 0, 0], ["O", "2d", 0.5, 0, 0.5], ["O", "4e", 0.0952, 0.5863, 0.6916], ["O", "4e", 0.1201, 0.0972, 0.3474], ["O", "4e", 0.1667, 0.6631, 0.0552], ["O", "4e", 0.2175, 0.1989, 0.5433], ["O", "4e", 0.2842, 0.0601, 0.9066], ["O", "4e", 0.2914, 0.0481, 0.726], ["O", "4e", 0.3861, 0.6433, 0.8283], ["O", "4e", 0.4833, 0.21, 0.3338]], "relaxed_in": "r²SCAN", "starting_structure": "a guess, made by putting other elements into another crystal's structure, and relaxing or resizing it with learned potentials"}, "values": {"sites": {"Ta1": {"Vzz_1e21_V_per_m2": 5.62, "asymmetry": 0.76, "isotope": "181Ta", "quadrupole_coupling_size_MHz": 431, "highest_NQR_line_MHz": 86.6}, "Ta2": {"Vzz_1e21_V_per_m2": 16.3, "asymmetry": 0.32, "isotope": "181Ta", "quadrupole_coupling_size_MHz": 1248, "highest_NQR_line_MHz": 265}, "Se1": {"Vzz_1e21_V_per_m2": -34.7, "asymmetry": 0.14}, "Se2": {"Vzz_1e21_V_per_m2": -36.5, "asymmetry": 0.06}, "O1": {"Vzz_1e21_V_per_m2": 1.93, "asymmetry": 0.28, "Vzz_axis": "towards a neighbouring Ta", "isotope": "17O", "quadrupole_coupling_size_MHz": 1.19, "highest_NQR_line_MHz": 0.353}, "O2": {"Vzz_1e21_V_per_m2": 2.81, "asymmetry": 0.44, "Vzz_axis": "at 14° to its shortest bond (to Ta)", "isotope": "17O", "quadrupole_coupling_size_MHz": 1.74, "highest_NQR_line_MHz": 0.504}, "O3": {"Vzz_1e21_V_per_m2": 14.0, "asymmetry": 0.09, "Vzz_axis": "towards a neighbouring Se", "isotope": "17O", "quadrupole_coupling_size_MHz": 8.68, "highest_NQR_line_MHz": 2.6}, "O4": {"Vzz_1e21_V_per_m2": 14.6, "asymmetry": 0.11, "Vzz_axis": "towards a neighbouring Se", "isotope": "17O", "quadrupole_coupling_size_MHz": 9.06, "highest_NQR_line_MHz": 2.71}, "O5": {"Vzz_1e21_V_per_m2": -2.35, "asymmetry": 0.99, "isotope": "17O", "quadrupole_coupling_size_MHz": 1.46, "highest_NQR_line_MHz": 0.386}, "O6": {"Vzz_1e21_V_per_m2": 1.57, "asymmetry": 0.61, "Vzz_axis": "towards a neighbouring Ta", "isotope": "17O", "quadrupole_coupling_size_MHz": 0.972, "highest_NQR_line_MHz": 0.274}, "O7": {"Vzz_1e21_V_per_m2": 14.1, "asymmetry": 0.05, "Vzz_axis": "towards a neighbouring Se", "isotope": "17O", "quadrupole_coupling_size_MHz": 8.7, "highest_NQR_line_MHz": 2.61}, "O8": {"Vzz_1e21_V_per_m2": 13.5, "asymmetry": 0.27, "Vzz_axis": "towards a neighbouring Se", "isotope": "17O", "quadrupole_coupling_size_MHz": 8.33, "highest_NQR_line_MHz": 2.46}, "O9": {"Vzz_1e21_V_per_m2": 14.3, "asymmetry": 0.24, "Vzz_axis": "towards a neighbouring Se", "isotope": "17O", "quadrupole_coupling_size_MHz": 8.84, "highest_NQR_line_MHz": 2.62}, "O10": {"Vzz_1e21_V_per_m2": 14.1, "asymmetry": 0.18, "Vzz_axis": "towards a neighbouring Se", "isotope": "17O", "quadrupole_coupling_size_MHz": 8.72, "highest_NQR_line_MHz": 2.6}}}, "ground_state": {"method": "r²SCAN", "program": "dft", "energy_above_hull_meV_per_atom": 0, "magnetic_order": "none"}, "notes_on_the_results": {"notes": ["By Löwdin's projections, O10's p orbital along the axis of Vzz holds 1.41 electrons, and the two across it 1.78 each on average; O4's p orbital along the axis of Vzz holds 1.41 electrons, and the two across it 1.79 each on average; O9's p orbital along the axis of Vzz holds 1.41 electrons, and the two across it 1.79 each on average. These counts move charge from anions to cations, so they compare only between sites with like neighbours, and to about 0.03 electron. In our tests such counts followed large changes of a gradient, but not always those of about 10%.", "Where the asymmetry is near 1, Vzz's sign and axis say little."]}, "run_times": {"this_property": ["r²SCAN single point with electric field gradients (52 atoms, 60 k-points): 35 s on 16 vCPUs (AMD EPYC).", "r²SCAN single point (52 atoms, 60 k-points): 52 s on 16 vCPUs (AMD EPYC).", "Together these used 23 vCPU-minutes."]}}